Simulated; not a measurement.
{"formula": "C24H20BRb", "space_group": "I-42m", "property": "relaxed structure and formation energy", "method": {"name": "r²SCAN+rVV10", "program": "dft", "known_error": "On molecular and organic crystals with hydrogen in our tests, none with a Hubbard U, it put 14 formation energies 0.1 eV per atom below their measured enthalpies, and made volumes 5% too small, on average. Its competing phases and elements may have used one too. Put on one zero, their energies agreed within 0.13 meV per atom in nine of ten, but about one magnetic run in fifty ended in another state."}, "notes": ["A learned potential took the relaxation's first steps, and DFT finished it. No distortion of lower symmetry was looked for, except any that an order of spins or orbitals brings, so the crystal may be unstable against one.", "The hull is built from a list of measured and predicted phases of these elements, in the same method. Most of those were relaxed by a learned potential and then loosely by DFT, which in a few left the potential's cell as it was.", "The formation energy leaves out zero-point energy, which matters with so much hydrogen.", "An organic compound can lie far above the hull and still keep, since its bonds change only over high barriers.", "The groups are judged by their atoms' distances, and leave out bonds to metals.", "A label such as C1 counts that element's sites, in the structure's order.", "Our list of phases has no other structure of this formula, so none was compared.", "The gap in r²SCAN+rVV10 is typically 20 to 30% too narrow, by our tests."], "structure": {"cell": {"a": 11.008, "c": 7.984}, "sites": [["Rb", "2a", 0, 0, 0], ["B", "2b", 0, 0, 0.5], ["C", "8i", 0.0824, 0.0824, 0.3729], ["C", "8i", 0.2096, 0.2096, 0.1164], ["C", "16j", 0.0395, 0.1926, 0.3065], ["C", "16j", 0.1014, 0.2554, 0.1812], ["H", "8i", 0.2571, 0.2571, 0.0168], ["H", "16j", 0.0459, 0.2292, 0.6482], ["H", "16j", 0.0644, 0.3398, 0.1328]], "relaxed_in": "r²SCAN+rVV10", "before_relaxation": {"source": "a measured one from the Crystallography Open Database", "space_group": "I-42m", "cell": {"a": 11.156, "c": 8.053}, "sites": [["Rb", "2a", 0, 0, 0], ["B", "2b", 0, 0, 0.5], ["C", "8i", 0.0818, 0.0818, 0.3745], ["C", "8i", 0.2082, 0.2082, 0.1209], ["C", "16j", 0.0399, 0.1909, 0.3079], ["C", "16j", 0.1014, 0.253, 0.1846], ["H", "8i", 0.2498, 0.2498, 0.0355], ["H", "16j", 0.0331, 0.2233, 0.6511], ["H", "16j", 0.0701, 0.3265, 0.1436]]}}, "values": {"formation_energy_eV_per_atom": -0.039, "energy_above_hull_meV_per_atom": 133, "cohesive_energy_eV_per_atom": 5.23, "band_gap_eV": 3.97, "gap_is_direct": false, "least_direct_gap_eV": 4.03, "density_g_per_cm3": 1.39, "volume_Å3_per_atom": 10.52, "magnetic_order": "none", "covalent_groups_of_non_metals_per_formula_unit": {"C24H20B": 1}, "dimensions_of_bonding": 1, "is_polar": false, "nearest_neighbours_Å": {"C–H": 1.08, "C–C": 1.39, "B–C": 1.64, "Rb–C": 3.24}, "neighbours": {"Rb": "24 C at 3.24 to 3.39 Å", "B": "4 C at 1.64 Å", "C1": "2 C at 1.41 Å (116° apart), 1 B at 1.64 Å and 1 Rb at 3.24 Å", "C2, C3 and C4": "1 H at 1.08 to 1.09 Å, 2 C at 1.39 to 1.41 Å (C–C–C 119 to 122°) and 1 Rb at 3.27 to 3.39 Å", "H1, H2 and H3": "1 C at 1.08 to 1.09 Å"}, "lowest_mixture_of_other_formulas": [{"formula": "CH4", "space_group": "I-43m", "share_of_atoms": 0.435, "formation_energy_eV_per_atom": -0.258, "structure_is_from": "the Materials Project"}, {"formula": "C", "share_of_atoms": 0.435}, {"formula": "RbBH4", "space_group": "P4_2/nmc", "share_of_atoms": 0.13, "formation_energy_eV_per_atom": -0.46, "structure_is_by_analogy": true}], "energy_above_that_mixture_meV_per_atom": 133}, "measured": ["Measured at 153 K: a = 11.156 Å and c = 8.053 Å (Behrens et al., Organometallics, 2012; COD 4067940). The relaxed volume is 3.5% smaller. In the measured cell, the relaxed fractional coordinates put every atom but H within 0.05 Å of its measured place, and every H within 0.19 Å. A measured place of H is often rough, above all where it was found with X-rays, which hardly see H and put it too near the atom that it is bonded to.", "Measured: volume 10.89 Å³/atom (153 K, diffraction)."], "notes_on_the_results": {"notes": ["The strongest bonds, judged by their lengths, form chains, and the shortest contact between those is H–H at 2.41 Å. Between atoms other than H it is C–C at 3.78 Å.", "The formation energy is relative to bcc Rb, α-rhombohedral B, graphite and H₂ molecules.", "No moments survive from a start with parallel spins.", "The band gap is indirect, from the zone-boundary point k = (0.5, 0, 0.5) to a point near k = (0, 0, 0.35). The least direct gap lies at a point near k = (0.02, 0, 0.46). Here k is in the reciprocal axes of the conventional cell."]}, "run_times": {"relaxation_and_ground_state": ["The learned potential PET-MAD, first guess at the structure, which DFT may not use (46 atoms): 16 s on 4 vCPUs (Intel Xeon).", "r²SCAN+rVV10 single point (46 atoms, 3×3×3 k-mesh, spin-polarised): 10 s on 16 vCPUs (AMD EPYC).", "r²SCAN+rVV10 relaxation, 2 runs (46 atoms): 14 s (3×3×3 k-mesh, 8 steps) and 14 s (96 k-points, 2 steps) on 16 vCPUs (AMD EPYC).", "r²SCAN+rVV10 single point with band energies, 3 runs (46 atoms, 3×3×3 k-mesh): from 15 s (bands at 32 k-points) to 17 s (bands at 30 k-points) on 16 vCPUs (AMD EPYC), summing to 49 s.", "Together these used 24 vCPU-minutes."]}}